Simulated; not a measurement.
{"formula": "Ca2Pd2Al", "space_group": "Immm", "property": "relaxed structure and formation energy", "method": {"name": "r²SCAN", "program": "dft", "known_error": "On alloys and other crystals with few anions or none in our tests, it missed measured formation enthalpies by 0.05 eV per atom and volumes by 1.5% on average. Its competing phases and elements may have used any of our builds. Put on one zero, their energies agreed within 0.13 meV per atom in nine of ten, but about one magnetic run in fifty ended in another state."}, "notes": ["A learned potential took the relaxation's first steps, and DFT finished it. No distortion of lower symmetry was looked for, except any that an order of spins or orbitals brings, so the crystal may be unstable against one.", "The hull is built from a list of measured and predicted phases of these elements, in the same method. Most of those were relaxed by a learned potential and then loosely by DFT, which in a few left the potential's cell as it was.", "In our tests the cohesive energies of 22 transition metals missed by 0.4 eV per atom on average, and a compound carries its elements' errors in proportion.", "The states at the Fermi level are averaged over about 0.1 eV.", "The formation energy is relative to fcc Ca, fcc Pd (ferromagnetic in r²SCAN, unlike the real metal; the moments lower that metal by about 10 meV per Pd atom) and fcc Al."], "values": {"formation_energy_eV_per_atom": -0.775, "energy_above_hull_meV_per_atom": 12, "cohesive_energy_eV_per_atom": 3.97, "band_gap_eV": 0.0, "states_at_fermi_level_per_eV_per_atom": 0.41, "unenhanced_sommerfeld_coefficient_mJ_per_K2_per_mol_of_atoms": 0.97, "density_g_per_cm3": 4.89, "volume_Å3_per_atom": 21.75, "magnetic_order": "none", "dimensions_of_bonding": 3, "is_polar": false, "nearest_neighbours_Å": {"Pd–Al": 2.52, "Ca–Pd": 3.09}, "neighbours": {"Ca": "6 Pd (4 at 3.09 and 2 at 3.12 Å), 4 Al (2 at 3.39 and 2 at 3.46 Å) and 5 Ca (1 at 3.57 and 4 at 3.68 Å)", "Pd": "2 Al at 2.52 Å (111° apart), 2 Pd at 2.86 and 2.89 Å and 6 Ca (4 at 3.09 and 2 at 3.12 Å)", "Al": "4 Pd at 2.52 Å and 8 Ca (4 at 3.39 and 4 at 3.46 Å) [icosahedron]"}, "lowest_mixture_of_other_formulas": [{"formula": "Ca3Pd3Al", "space_group": "Cmcm", "share_of_atoms": 0.7, "formation_energy_eV_per_atom": -0.739, "structure_is_from": "Alexandria"}, {"formula": "CaPdAl", "space_group": "Pbcm", "share_of_atoms": 0.3, "formation_energy_eV_per_atom": -0.756, "structure_is_from": "the Materials Project"}], "energy_above_that_mixture_meV_per_atom": -31}, "structure": {"cell": {"a": 4.142, "b": 5.758, "c": 9.119}, "sites": [["Ca", "4i", 0, 0, 0.3042], ["Pd", "4g", 0, 0.2488, 0], ["Al", "2b", 0, 0.5, 0.5]], "relaxed_in": "r²SCAN", "before_relaxation": {"source": "a calculated one from the Alexandria database", "space_group": "Immm", "cell": {"a": 4.155, "b": 5.793, "c": 9.174}, "sites": [["Ca", "4i", 0, 0, 0.3037], ["Pd", "4g", 0, 0.2498, 0], ["Al", "2b", 0, 0.5, 0.5]]}}, "notes_on_the_results": {"notes": ["The crystal lies 12 meV per atom above another structure of this formula, one from the Materials Project in space group C2/c. That structure has a formation energy of −0.787 eV per atom and 21.6 Å³ per atom, and is listed with 10 atoms in its primitive cell. On its own mesh of k-points, that structure's gap is zero in r²SCAN. The Materials Project or the COD lists a sample in that space group.", "No lower state came from starting with parallel or opposed spins."]}, "run_times": {"relaxation_and_ground_state": ["The learned potential PET-MAD, first guess at the structure, which DFT may not use (5 atoms): 9 s on 4 vCPUs (AMD EPYC).", "r²SCAN single point, 10 runs: from 6 s (5 atoms, 300 k-points, light settings) to 15 s (5 atoms, 300 k-points, spin-polarised, light settings) on 4 vCPUs (AMD EPYC), summing to 1.8 min.", "r²SCAN single point, 2 runs (10 atoms, 180 k-points, spin-polarised, light settings): 8 to 11 s each on 16 vCPUs (AMD EPYC).", "r²SCAN relaxation (5 atoms, 432 k-points, 5 steps): 15 s on 4 vCPUs (AMD EPYC).", "r²SCAN single point with band energies (5 atoms, 480 k-points, bands at 313 k-points): 16 s on 4 vCPUs (AMD EPYC).", "Together these used 15 vCPU-minutes."]}}